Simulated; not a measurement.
{"series": "Mo on Zn's site in ZnO, at each charge, as a scatterer of heat", "what_changes": "the charge", "about": "These values are gathered from the members' own records, and the series may have further members that aren't given here. A pair of members is compared in the methods that have both. The methods disagree on it if two put it in opposite orders, each by more than any stated margin, and it's otherwise too close to tell if one is within that margin. Signs are counted likewise. A percentage is null where the mean size is within the margin. Agreement between methods doesn't show that they're right.", "quantities": [{"quantity": "the thermal resistivity that 1e20 defects per cm³ add at 300 K, in m K/kW", "methods_and_checks": ["Each value is from VASP's force constants in that method, our T-matrix for one defect, and phono3py's Boltzmann equation, with our own sum over the three lowest branches. HSE06 and PBEsol take part of their force constants from r²SCAN, so the three aren't independent. Scattering by free carriers is left out, and for dopants that give them the measured added resistivity is typically four times r²SCAN's. For other impurities r²SCAN's is typically off by a factor of 1.6, either way. Both missed our pass mark of 1.5. Defects nearly always lower the conductivity, so the tally of signs says little here."], "members": [{"member": "a charge of +4", "note": "It's rough in every method, for a reason that its own record gives.", "r²SCAN": 40.1, "HSE06": 38.0, "PBEsol": 41.3}, {"member": "a charge of +3", "r²SCAN": 26.5}, {"member": "a charge of +2", "note": "It's rough in r²SCAN, for a reason that its own record gives.", "r²SCAN": 16.9}]}, {"quantity": "the fall in the conductivity, as a mean over directions, at 300 K with 1e20 defects per cm³, in per cent", "methods_and_checks": ["Each value is from VASP's force constants in that method, our T-matrix for one defect, and phono3py's Boltzmann equation, with our own sum over the three lowest branches. HSE06 and PBEsol take part of their force constants from r²SCAN, so the three aren't independent. Scattering by free carriers is left out, and for dopants that give them the measured added resistivity is typically four times r²SCAN's. For other impurities r²SCAN's is typically off by a factor of 1.6, either way. Both missed our pass mark of 1.5. Defects nearly always lower the conductivity, so the tally of signs says little here."], "members": [{"member": "a charge of +4", "note": "It's rough in every method, for a reason that its own record gives.", "r²SCAN": 64.6, "HSE06": 66.2, "PBEsol": 64.5}, {"member": "a charge of +3", "r²SCAN": 54.8}, {"member": "a charge of +2", "note": "It's rough in r²SCAN, for a reason that its own record gives.", "r²SCAN": 43.5}]}, {"quantity": "the guest's mean stiffness against being moved alone, as a change in per cent from that of the atom that it replaces", "methods_and_checks": ["Each value is from VASP's force constants in that method, our T-matrix for one defect, and phono3py's Boltzmann equation, with our own sum over the three lowest branches. HSE06 and PBEsol take part of their force constants from r²SCAN, so the three aren't independent. Scattering by free carriers is left out, and for dopants that give them the measured added resistivity is typically four times r²SCAN's. For other impurities r²SCAN's is typically off by a factor of 1.6, either way. Both missed our pass mark of 1.5."], "members": [{"member": "a charge of +4", "note": "It's rough in every method, for a reason that its own record gives.", "r²SCAN": 364.0, "HSE06": 411.0, "PBEsol": 372.0}, {"member": "a charge of +3", "r²SCAN": 184.0}, {"member": "a charge of +2", "note": "It's rough in r²SCAN, for a reason that its own record gives.", "r²SCAN": 165.0}]}]}